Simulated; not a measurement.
{"formula": "Y3Ir7Zn2", "space_group": "R-3m", "property": "relaxed structure and formation energy", "method": {"name": "r²SCAN", "program": "dft", "known_error": "On alloys and other crystals with few anions or none in our tests, it missed measured formation enthalpies by 0.05 eV per atom and volumes by 1.5% on average. Its competing phases and elements may have used any of our builds. Put on one zero, their energies agreed within 0.13 meV per atom in nine of ten, but about one magnetic run in fifty ended in another state."}, "notes": ["A learned potential took the relaxation's first steps, and DFT finished it. No distortion of lower symmetry was looked for, except any that an order of spins or orbitals brings, so the crystal may be unstable against one.", "The values with spin–orbit coupling rest on a further run, with no atom moved. All the others leave it out.", "The hull is built from a list of measured and predicted phases of these elements, in the same method. Most of those were relaxed by a learned potential and then loosely by DFT, which in a few left the potential's cell as it was.", "In our tests the cohesive energies of 22 transition metals missed by 0.4 eV per atom on average, and a compound carries its elements' errors in proportion.", "The states at the Fermi level are averaged over about 0.1 eV.", "A label such as Y1 counts that element's sites, in the structure's order.", "The formation energy is relative to hcp Y (ferromagnetic in r²SCAN, unlike the real metal; the moments lower that metal by about 40 meV per Y atom), fcc Ir and hcp Zn.", "Our list of phases has no other structure of this formula, so none was compared."], "values": {"formation_energy_eV_per_atom": -0.722, "energy_above_hull_meV_per_atom": 6, "cohesive_energy_eV_per_atom": 6.15, "band_gap_eV": 0.0, "states_at_fermi_level_per_eV_per_atom": 0.64, "unenhanced_sommerfeld_coefficient_mJ_per_K2_per_mol_of_atoms": 1.5, "density_g_per_cm3": 13.96, "volume_Å3_per_atom": 17.28, "magnetic_order": "none", "formation_energy_with_spin_orbit_eV_per_atom": -0.728, "band_gap_with_spin_orbit_eV": 0.0, "states_at_fermi_level_with_spin_orbit_per_eV_per_atom": 0.59, "dimensions_of_bonding": 3, "is_polar": false, "nearest_neighbours_Å": {"Ir–Zn": 2.56, "Ir–Ir": 2.61, "Y–Ir": 3.05, "Y–Zn": 3.1}, "neighbours": {"Y1": "6 Zn at 3.10 Å, 12 Ir at 3.39 Å and 2 Y at 3.50 Å", "Y2": "12 Ir (6 at 3.05, 3 at 3.11 and 3 at 3.17 Å) and 4 Y (3 at 3.36 and 1 at 3.50 Å)", "Ir1": "6 Ir at 2.61 Å and 6 Y at 3.17 Å [icosahedron]", "Ir2": "2 Zn at 2.56 and 2.60 Å, 5 Ir (1 at 2.61, 2 at 2.63 and 2 at 2.74 Å) and 5 Y (2 at 3.05, 1 at 3.11 and 2 at 3.39 Å) [icosahedron]", "Zn": "6 Ir (3 at 2.56 and 3 at 2.60 Å), 3 Y at 3.10 Å and 3 Zn at 3.11 Å"}, "lowest_mixture_of_other_formulas": [{"formula": "YIr2", "space_group": "Fd-3m", "share_of_atoms": 0.75, "formation_energy_eV_per_atom": -0.872, "structure_is_from": "the Materials Project"}, {"formula": "Ir4Zn9", "space_group": "I4/mmm", "share_of_atoms": 0.217, "formation_energy_eV_per_atom": -0.305, "structure_is_from": "our own calculations"}, {"formula": "IrZn", "space_group": "C2/m", "share_of_atoms": 0.033, "formation_energy_eV_per_atom": -0.24, "structure_is_from": "OQMD"}], "energy_above_that_mixture_meV_per_atom": 6}, "structure": {"cell": {"a": 5.377, "c": 24.844}, "sites": [["Y", "3a", 0, 0, 0], ["Y", "6c", 0, 0, 0.141], ["Ir", "3b", 0, 0, 0.5], ["Ir", "18h", 0.1632, 0.8368, 0.2503], ["Zn", "6c", 0, 0, 0.3353]], "relaxed_in": "r²SCAN", "before_relaxation": {"source": "a calculated one from the Alexandria database", "space_group": "R-3m", "cell": {"a": 5.417, "c": 25.074}, "sites": [["Y", "3a", 0, 0, 0], ["Y", "6c", 0, 0, 0.141], ["Ir", "3b", 0, 0, 0.5], ["Ir", "18h", 0.1632, 0.8368, 0.25], ["Zn", "6c", 0, 0, 0.3352]]}}, "notes_on_the_results": {"notes": ["No lower state came from starting with parallel spins."]}, "run_times": {"relaxation_and_ground_state": ["The learned potential PET-MAD, first guess at the structure, which DFT may not use (12 atoms): 11 s on 4 vCPUs (AMD EPYC).", "r²SCAN single point, 5 runs (12 atoms): from 12 s (49 k-points, spin-polarised) to 24 s (500 k-points) on 4 vCPUs (AMD EPYC), summing to 88 s.", "r²SCAN relaxation (12 atoms, 196 k-points, 4 steps): 10 s on 16 vCPUs (AMD EPYC).", "r²SCAN single point with band energies (12 atoms, 256 k-points, bands at 150 k-points): 15 s on 16 vCPUs (AMD EPYC).", "r²SCAN single point with density of states (12 atoms, 108 k-points, 864-point k-mesh for the density of states): 9 s on 16 vCPUs (AMD EPYC).", "r²SCAN+SOC single point with density of states (12 atoms, 108 k-points, 864-point k-mesh for the density of states): 29 s on 16 vCPUs (AMD EPYC).", "Together these used 23 vCPU-minutes."]}}